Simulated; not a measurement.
{"formula": "C10H10ClN3O2S", "space_group": "Cc", "property": "orbital make-up of the electronic states", "method": {"name": "r²SCAN+rVV10, with Löwdin's projections of the states", "program": "our DFT code", "known_error": "In our tests on 61 crystals, our DFT code and VASP agreed within 0.05 eV on a centre and 1 point on a share nine times in ten, but another choice of orbitals often changes a share by 10 to 60% of itself, and typically moves a centre by 0.1 eV, or by 0.3 for an early metal's d and 0.7 for a metal's p."}, "notes": ["Our DFT code projects the states on free atoms' orbitals, made orthogonal by Löwdin's method, and our own script averages over energy, so counts and shares are approximate.", "A shell's centre is the mean energy of the middle 80% of its filled states, over all its element's atoms, and its marks are the means around their 10% and 90% points. Its count includes its share of the bonds, so a formally empty shell has one too.", "Energies are from the valence-band top, and states are counted down to −12 eV. A shell may have gaps between its marks, so its centre is a mean and needn't be a level. Weight in a distant band can pull a mark far out, and the centre too.", "The shares of the highest filled and the lowest empty state are means over any states that are degenerate with them. Those within 0.3 eV can differ, since a flatter band nearby can outweigh that state.", "The rest of the states lies in shells that aren't named, such as most elements' outer s, or in no orbital, as between the atoms.", "The remaining notes are on the crystal's structure and ground state.", "In a crystal of molecules, the gap in r²SCAN+rVV10 was typically 35 to 45% narrower than by G₀W₀ in our tests."], "caution": "Some of these results are doubtful; see the notes after them.", "structure": {"cell": {"a": 13.02, "b": 13.306, "c": 8.604, "beta": 131.2}, "sites": [["C", "4a", 0, 0.0646, 0], ["C", "4a", 0.0307, 0.2844, 0.377], ["C", "4a", 0.012, 0.14, 0.9008], ["C", "4a", 0.1012, 0.4308, 0.3516], ["C", "4a", 0.2972, 0.3579, 0.3961], ["C", "4a", 0.3106, 0.2802, 0.3025], ["C", "4a", 0.393, 0.435, 0.4991], ["C", "4a", 0.4637, 0.2971, 0.8999], ["C", "4a", 0.4183, 0.2815, 0.305], ["C", "4a", 0.5, 0.1118, 0.8424], ["H", "4a", -0.0726, 0.2796, 0.7316], ["H", "4a", 0.075, 0.0049, 0.0793], ["H", "4a", 0.0956, 0.1375, 0.9015], ["H", "4a", 0.2117, 0.1244, 0.4644], ["H", "4a", 0.2641, 0.0069, 0.4578], ["H", "4a", 0.2369, 0.2198, 0.2279], ["H", "4a", 0.3861, 0.4928, 0.5803], ["H", "4a", 0.353, 0.2899, 0.7873], ["H", "4a", 0.4952, 0.2938, 1.0531], ["H", "4a", 0.4938, 0.3696, 0.883], ["O", "4a", 0.3053, 0.1134, 0.8488], ["O", "4a", 0.3896, 0.0513, 0.3374], ["N", "4a", 0.1411, 0.2656, 0.4024], ["N", "4a", 0.1844, 0.3554, 0.3875], ["N", "4a", 0.2399, 0.0528, 0.5242], ["S", "4a", 0.3563, 0.0521, 0.7738], ["Cl", "4a", 0.1235, 0.4477, 0.8223]], "relaxed_in": "r²SCAN+rVV10", "starting_structure": "a measured one from the Crystallography Open Database"}, "values": {"filled_shells": {"C 2p": {"electrons_per_atom": 2.8, "centre_eV": -4.49, "lower_mark_eV": -9.1, "upper_mark_eV": -0.7}, "H 1s": {"electrons_per_atom": 0.6, "centre_eV": -5.45, "lower_mark_eV": -9.4, "upper_mark_eV": -2.8}, "O 2p": {"electrons_per_atom": 4.8, "centre_eV": -3.28, "lower_mark_eV": -6.8, "upper_mark_eV": -1.8}, "N 2p": {"electrons_per_atom": 3.5, "centre_eV": -4.79, "lower_mark_eV": -9.6, "upper_mark_eV": -0.9}, "S 3p": {"electrons_per_atom": 1.6, "centre_eV": -7.49, "lower_mark_eV": -10.8, "upper_mark_eV": -4.7}, "Cl 3p": {"electrons_per_atom": 5.0, "centre_eV": -3.56, "lower_mark_eV": -7.2, "upper_mark_eV": -1.3}}, "shares_within_0.3_eV_of_the_valence_band_top_percent": {"C 2p": 72, "N 2p": 20, "Cl 3p": 3, "H 1s": 2, "O 2p": 1, "the rest": 1}, "shares_within_0.3_eV_of_the_conduction_band_bottom_percent": {"C 2p": 73, "N 2p": 15, "Cl 3p": 3, "S 3p": 1, "H 1s": 1, "O 2p": 1, "the rest": 6}, "shares_of_the_highest_filled_state_percent": {"C 2p": 71, "N 2p": 22, "Cl 3p": 3, "H 1s": 2, "O 2p": 1, "the rest": 1}, "shares_of_the_lowest_empty_state_percent": {"C 2p": 72, "N 2p": 15, "Cl 3p": 3, "S 3p": 2, "O 2p": 1, "H 1s": 1, "the rest": 7}}, "ground_state": {"method": "r²SCAN+rVV10", "program": "our DFT code", "energy_above_hull_meV_per_atom": 308, "magnetic_order": "none"}, "notes_on_the_results": {"notes": ["What a shell has below the lowest energy that is counted, as in the 2s bands of N, O and F, is left out, so its count can be short. That limit may run through a band here, so the marks and centres of S 3p may depend on it.", "The remaining notes are on the crystal's structure and ground state.", "The crystal's relaxation moved far from the starting structure.", "Its volume ends 12% smaller and its cell's a ends 7% longer than in the measured structure from which it began. The calculation leaves out thermal and zero-point expansion."]}, "run_times": {"this_property": ["Our DFT code, r²SCAN+rVV10 single point with density of states (54 atoms, 4×4×4 k-mesh, 441-point k-mesh for the density of states): 4.6 min on 16 vCPUs (Intel Xeon)."]}}